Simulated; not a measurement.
{"material": "amorphous Al₈₇Ti₁₃ oxide", "nominal_atomic_percent": {"Al": 33.92, "O": 61.01, "Ti": 5.07}, "how_its_cells_were_made": "The learned potential PET-MAD-S 1.6 cooled 6 melts of about 100 atoms (starting temperature 3000 to 3400 K) at 66 to 74 K/ps, with its pressure corrected to DFT's, to 45% of their starting temperature, and then to 300 K in a few ps. VASP, in r²SCAN+rVV10 without spin, then relaxed each glass's atoms and volume at 0 K. Springs kept the hot anions from pairing. So fast a quench leaves more disorder than a real glass has, and the composition may really crystallise or unmix.", "cell": "Number 1 of 6. One cell's values scatter about the glass's.", "atoms_in_the_cell": {"Al": 34, "O": 61, "Ti": 5}, "structure": {"method": "A learned potential's quench, last relaxed in r²SCAN+rVV10 by our DFT code.", "cubic_cell_side_angstrom": 10.185, "positions_angstrom": {"Al": [[5.78, 0.57, 3.63], [8.61, 4.85, 8.03], [1.15, 9.71, 3.02], [5.82, 4.84, 8.73], [6.52, 4.98, 5.78], [8.64, 3.63, 0.4], [7.68, 0.63, 6.37], [2.58, 7.28, 3.27], [8.09, 7.78, 9.26], [10.07, 1.9, 4.83], [1.2, 5.76, 6.91], [9.4, 8.49, 1.04], [1.34, 7.11, 9.78], [2.62, 1.17, 5.21], [4.15, 9.36, 1.65], [8.11, 7.21, 3.43], [1.95, 4.37, 4.44], [3.84, 5.28, 1.02], [4.61, 2.9, 4.75], [0.37, 5.72, 2.12], [2.57, 8.56, 7.28], [7.0, 5.69, 1.1], [5.14, 7.31, 3.28], [3.19, 3.48, 7.43], [7.59, 3.24, 3.38], [7.4, 7.67, 6.75], [0.19, 2.51, 7.54], [9.88, 9.56, 8.18], [0.26, 1.19, 0.37], [4.24, 6.33, 6.13], [8.36, 0.17, 3.43], [9.5, 5.0, 4.95], [1.04, 4.37, 9.62], [7.44, 0.76, 0.6]], "O": [[0.24, 0.93, 8.76], [2.59, 6.93, 6.67], [4.18, 1.1, 4.21], [9.54, 3.52, 8.94], [9.89, 10.12, 4.44], [8.8, 1.96, 3.56], [0.34, 3.69, 4.3], [2.93, 9.99, 6.24], [8.15, 6.99, 0.66], [8.41, 9.32, 7.13], [7.0, 0.61, 2.27], [3.95, 3.49, 1.24], [8.98, 1.81, 6.41], [3.93, 6.63, 2.14], [8.46, 6.65, 7.8], [1.57, 2.2, 1.02], [5.39, 5.68, 0.19], [9.99, 8.26, 9.39], [0.25, 6.44, 5.57], [0.73, 5.86, 8.61], [3.15, 3.33, 3.78], [8.62, 8.69, 2.68], [8.11, 9.47, 10.13], [4.53, 3.56, 8.68], [3.91, 7.1, 4.53], [0.78, 8.85, 6.96], [2.62, 8.08, 9.06], [0.61, 7.25, 1.28], [1.78, 5.65, 3.23], [4.03, 0.95, 1.42], [6.53, 7.93, 8.41], [7.12, 0.1, 4.77], [6.09, 2.53, 3.89], [10.16, 4.49, 0.93], [4.43, 8.79, 7.5], [8.3, 7.73, 5.12], [3.76, 1.0, 8.87], [8.84, 1.88, 0.65], [1.21, 1.92, 6.05], [4.68, 6.02, 7.92], [7.8, 4.46, 4.72], [6.13, 6.73, 5.87], [2.63, 8.89, 2.33], [1.76, 3.26, 8.41], [0.25, 9.98, 1.47], [9.29, 5.94, 3.3], [6.17, 0.91, 7.17], [6.62, 6.51, 2.8], [9.82, 4.42, 6.7], [7.52, 4.76, 9.66], [2.32, 5.48, 0.2], [1.73, 1.13, 3.58], [5.24, 9.06, 3.04], [7.57, 4.09, 1.84], [1.2, 8.22, 4.06], [2.38, 4.55, 6.18], [3.83, 2.24, 6.32], [6.25, 1.8, 10.04], [4.87, 4.56, 5.46], [4.94, 8.65, 0.29], [6.96, 4.43, 7.35]], "Ti": [[4.56, 2.18, 10.03], [10.12, 8.31, 5.39], [4.75, 7.72, 8.98], [4.46, 0.49, 7.29], [2.87, 2.14, 2.25]]}}, "density": {"method": "The volume that VASP's r²SCAN+rVV10 gave after the learned potential's quench.", "known_error": "It was 4% from the measured density (root mean square) in 45 oxide glasses and dense films.", "g_per_cm3": 3.35}, "thermal_conductivity": {"method": "Calculated by the harmonic theory of Allen and Feldman, in r²SCAN+rVV10 without spin, by our plane-wave PAW DFT code. That relaxed the cell's atoms again at its volume, to 0.003 eV/Å, and found its force constants by perturbation theory, at 500 eV and Γ. They were interpolated to 4×4×4 wavevectors, with the long-ranged forces of the Born charges. A mode's diffusivity sums its couplings to the others by the heat flux, and we gave that sum's delta function a Gaussian's standard deviation of 1.5 meV, which is four spacings of the lower half of the modes. The modes have Bose–Einstein statistics, and the structure is frozen at every temperature. Anharmonicity, the long free paths of sound waves, any electrons' heat and a film's interfaces are left out.", "known_error": "It usually reads low, and it failed its check on films. For about 55 bulk oxide glasses at room temperature, it gave a median 0.8 of the measured value, and 0.65 to 1.1 for eight in ten. About a quarter of those were measured as diffusivities, which we multiplied by our own heat capacities. For 19 oxide and nitride films the median was 0.8 too, but that range was 0.5 to 1.6, and it predicted the changes between one laboratory's films no better than assuming none. In–Zn and In–Ga–Zn oxides read 0.45 to 0.75, and no oxide of Hf or Zr could be checked. Other temperatures are nearly unchecked, and the cold values can be much lower still, as Si₃N₄'s was at 100 K.", "cautions": ["Some of these results are doubtful; see the notes after them."], "at_300_k_w_per_m_k": 1.58, "along_x_y_and_z_at_300_k_w_per_m_k": [1.72, 1.48, 1.55], "by_temperature_w_per_m_k": {"100 K": 0.589, "150 K": 0.946, "200 K": 1.23, "250 K": 1.43, "300 K": 1.58, "400 K": 1.78, "500 K": 1.89, "600 K": 1.96}, "notes_on_the_results": {"cautions": ["In this cell, halving or doubling the Gaussian changes the value at 100 K by 15%."]}}, "dielectric_response": {"method": "Perturbation theory in r²SCAN+rVV10 by our DFT code, on a shifted 2×2×2 mesh, with the ions' part from the harmonic modes at Γ. One soft mode can dominate that part in a cell.", "known_error": "These weren't themselves checked against measurements. In 356 oxide cells both constants were a median 2% above those of a method in VASP, whose static constant erred by about 25% against measured oxides. That one was 1.6 to 1.8 times too high for five of nine films with much La or Zr, and only 0.4 to 0.6 of the four highest measured constants, those of Nb₂O₅, SrTa₂O₆, LaLuO₃ and a bismuth borate.", "electronic_dielectric_constant": 3.19, "static_dielectric_constant": 10.6, "mean_born_charges_e": {"Al": 2.89, "O": -1.96, "Ti": 4.25}}, "run_times": ["r²SCAN+rVV10 relaxation, perturbation theory with a field and Allen–Feldman sums in our DFT code (100 atoms): 340 s on 16 vCPUs (AMD EPYC)."]}